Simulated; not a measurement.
{"what": "Modifying a surface, as before an etch: NH₂ replaced by Br, on AlN(10-10), with one NH₂ on each top Al and one H on each top N", "coverage": "1 exchange in the cell, which is 1.1 per nm², or 1/6 for each (1×1) cell of the unreconstructed face", "series": "The coverage changes, through 1, 2, 4 and 6 in the cell.", "method": "Plane-wave PAW DFT in our DFT code, with a smooth cutoff centred on 570 eV, a Γ-centred 2×2 mesh, a dipole correction, and Gaussian smearing of 0.02 eV, extrapolated to zero. Slabs and gases were relaxed in r²SCAN+rVV10. RPBE, rev-vdW-DF2 and HSE06 are single points on the r²SCAN+rVV10 structures and lattice, and of those only rev-vdW-DF2 has dispersion. The cell keeps the untreated lattice, so a modified layer can be strained. Energies have no zero-point, thermal or spin–orbit terms, and none is a barrier. Each slab's energy had a search for lower electronic states, spin-polarised ones included (a lighter one in HSE06). Each gas is the lowest of a few shapes, in each functional's own lowest spin, which needn't be the measured ground state.", "starting_surface": "Al₄₈H₃₆N₆₀, over 92.6 Å². The slab was cut from the bulk crystal, with 4 bilayers and the same ending on its back. That and the lowest 2 bilayers are held. The best arrangements from annealing with the learned potential PET-MAD-S were at most 0.01 eV lower in DFT.", "search": "Basin hopping with short anneals, on the learned potentials PET-MAD-XS and PET-MAD-S (1.6), which have no spin, tried 4,318 structures, with the added atoms on the surface, in its bonds and beneath it. The lowest structures on like materials and with other added elements were also tried here, first on a learned potential. The surface's own atoms could move, but none was added or lost beyond the exchange, which fixes only the net composition. A structure didn't count if a molecule had come off (but for a hydride that hydrogen bonds hold), if two like added atoms had bonded, if one lay among the held atoms, or if it stood over 6 Å above the starting top. DFT calculated 13 of them and relaxed 9, with PET-MAD-S choosing the optimiser's steps. The lowest in this cell needn't be the real surface's form, nor one that it can reach.", "known_errors": "This surface's values haven't been checked against measurements. On elemental metals, r²SCAN+rVV10 overbound 14 measured adatoms by a mean 12% of their bonds (0.41 eV), and RPBE erred by 5%. Against nine measured enthalpies of reactions among main-group gases, the bare electronic energies were off by a mean 2% (0.16 eV) in r²SCAN+rVV10, 8% in RPBE, 5% in rev-vdW-DF2 and 2% in HSE06. Against four of tungsten's fluorides, which also lack spin–orbit coupling, r²SCAN+rVV10 overbound by a mean 7% (0.9 eV). Removal energies haven't been checked against measurements, and aren't etch rates. They can jump by several eV between coverages, with how well the hole heals. Of about 1,600 whose remaining atoms another calculation also reached, a fifth were over 10% lower with the rest in its lowest known form. RPBE's removal energies can be far below the others'. In one test each on Si, TiN and HfO₂, relaxing the slabs in RPBE at its own volume raised them by 1, 5 and 19% (up to 0.65 eV), which closed under a fifth of that difference. A second search, twice as hard and from another seed, ended over 0.05 eV a cell above or below the first in 3 of 78 plain overlayers, and in 33 of 76 rebuilt layers. Those 33 differed by a median 3% of the mean reaction energy (0.04 eV), and four by over 10%. On the same structures and one k-point, VASP differed from our DFT code by a mean 0.7% in both 173 reaction energies (0.01 eV) and 100 removal energies (0.03 eV).", "lowest_structure_in_r²SCAN+rVV10": "The added atoms lie on the surface, and break none of its back bonds.", "reaction_energies_eV (negative is downhill)": [{"reaction": "NH₂(surface) + HBr(g) → Br(surface) + NH₃(g)", "mean_from_the_starting_surface": {"r²SCAN+rVV10": -0.97, "RPBE": -0.86, "rev-vdW-DF2": -0.9, "HSE06": -0.96}, "methods_on_its_sign": "they agree"}, {"reaction": "NH₂(surface) + 1/2 Br₂(g) → Br(surface) + 1/2 N₂(g) + H₂(g)", "mean_from_the_starting_surface": {"r²SCAN+rVV10": -0.5, "RPBE": -0.53, "rev-vdW-DF2": -0.5, "HSE06": -0.39}, "methods_on_its_sign": "they agree"}], "the_modified_layer": {"about": "All in r²SCAN+rVV10, as means over each group. For the surface's own atoms, two numbers are the values before and after the modification. Bonds are judged by distance. A back bond joins two of the starting surface's atoms, other than H and terminal groups, and counts as broken once it's 25% longer or another atom has gone into it. ICOHP (more negative for a stronger covalent bond, and not a bond energy) and the bond order ICOBI come from our DFT code's own, still provisional projection, and compare only between bonds of the same elements. Bader's charges are left out where their basins are in doubt. Löwdin's depend on the projection, and show only trends.", "added_atoms": [{"atoms": "1 Br, bonded to 1 Al", "height_over_those_Å": 2.29, "Bader_charge_e": -0.8, "Löwdin_charge_e": -0.3, "Br–Al": {"length_Å": 2.353, "ICOHP_eV": -5.98, "ICOBI": 0.76}}], "lowest_and_highest_added_atom_over_the_starting_top_Å": [-0.25, -0.25], "mean_distance_to_the_nearest_like_added_atom_Å": {"Br": 9.95}, "the_surface's_atoms": [{"atoms": "1 Al, bonded to 1 Br of the added atoms", "rise_Å": -0.05, "Bader_charge_e": [2.51, 2.48], "change_of_Löwdin_charge_e": -0.11, "back_bonds_an_atom": {"before": 3.0, "kept": 3.0}, "kept_back_bonds": {"to": "N", "length_Å": [1.898, 1.875], "ICOHP_eV": [-5.41, -5.56], "ICOBI": [0.581, 0.616]}}], "broken_back_bonds_in_the_cell": 0}, "levels_eV": {"about": "The edges are the highest filled and lowest empty levels on the mesh, from the vacuum over the top face. The whole slab's are often states of its untreated back, so the upper half's take only levels with a third or more of their weight above about the starting slab's middle, and can jump by 1 eV or more as a level crosses that share. They are a thin slab's, which may be surface states, and aren't the bulk's ionisation energy or electron affinity.", "edges": {"r²SCAN+rVV10": {"before": {"whole_slab": [-5.29, -1.14], "upper_half": [-5.29, -1.14]}, "after": {"whole_slab": [-5.61, -1.59], "upper_half": [-5.61, -1.26]}}, "HSE06": {"before": {"whole_slab": [-5.93, -1.02], "upper_half": [-5.93, -1.02]}, "after": {"whole_slab": [-6.26, -1.49], "upper_half": [-6.26, -1.16]}}}, "rise_of_the_vacuum_level_over_the_held_atoms'_potential": {"r²SCAN+rVV10": 0.5, "RPBE": 0.48, "rev-vdW-DF2": 0.48, "HSE06": 0.51}}, "other_structures": {"others_that_r²SCAN+rVV10_relaxed_to_within_0.01_to_0.2_eV_a_cell": 2}, "structure": {"about": "Relaxed in r²SCAN+rVV10, in Cartesian Å, and without its 96 deepest atoms.", "cell": [[10.556, 0.0, 0.0], [-4.685, 8.773, 0.0], [0.0, 0.0, 34.0]], "added": ["Br 0.56 2.54 15.79"], "others": ["H 5.52 5.66 16.04", "H -2.35 7.05 16.03", "H 0.35 8.53 16.02", "H 2.87 3.69 16.00", "H 7.54 1.10 15.94", "H 9.14 1.17 15.72", "H 1.90 8.28 15.58", "H -0.78 6.93 15.56", "H 7.07 5.48 15.55", "H 4.41 4.09 15.54", "N 8.28 0.88 15.28", "N 6.10 5.38 15.26", "N 0.94 8.22 15.26", "N -1.74 6.80 15.25", "N 3.48 3.85 15.22", "H 1.51 0.50 14.40", "H 1.84 6.37 14.38", "H 4.56 7.86 14.37", "H 6.92 3.46 14.37", "H -0.90 4.93 14.37", "H 4.18 2.06 14.34", "Al 2.98 4.37 13.56", "Al 8.01 1.44 13.56", "Al 0.61 8.76 13.55", "Al 5.70 5.84 13.55", "Al -2.12 7.29 13.54", "Al 0.20 2.94 13.49", "N 1.65 0.19 13.43", "N 2.05 6.03 13.43", "N 4.78 7.50 13.43", "N 7.13 3.12 13.43", "N -0.69 4.59 13.42", "N 4.39 1.64 13.42", "N -0.89 1.68 12.64", "N 1.85 3.14 12.62", "N 6.92 0.21 12.61", "N -3.23 6.07 12.61", "N 4.60 4.61 12.60", "N -0.49 7.53 12.60", "Al 10.54 0.01 12.59", "Al 2.73 1.48 12.58", "Al 3.12 7.33 12.58", "Al 0.39 5.88 12.58", "Al 5.46 2.94 12.58", "Al 8.19 4.41 12.58"]}, "beyond_DFT": {"method": "The RPA is exact exchange and the random-phase approximation's correlation on PBEsol's orbitals, in our DFT code, as single points without spin on the r²SCAN+rVV10 structures, and rSE adds renormalised single excitations. The slabs have one shifted k-point, or 2×2 where that needed a large correction, and 10 Å or more of vacuum, and the response a cutoff of 200 eV, with our DFT code's own corrections for the mesh and that cutoff. A 2×2 mesh moved three such energies by at most 2%, and six with large corrections by 1 to 22% (about 0.02 eV at most). 400 eV moved three on Si(100) by about 1%. These values haven't been checked against measurements.", "k_mesh": "1×1", "reaction": "NH₂(surface) + HBr(g) → Br(surface) + NH₃(g)", "mean_from_the_starting_surface_eV": {"RPA": -0.96, "RPA+rSE": -0.95}}, "run_times": ["r²SCAN+rVV10 relaxation of the starting surface in our DFT code, with other functionals' single points (144 atoms): 499 s on 16 vCPUs (AMD EPYC).", "r²SCAN+rVV10 relaxations of a gas in our DFT code, with other functionals' single points, 5 runs (2 to 4 atoms): 29 to 321 s each on 8 vCPUs (AMD EPYC).", "relaxations with the treatment undone, on the learned potential PET-MAD-S (1.6): 670 s on 16 vCPUs (Intel Xeon).", "HSE06 single points in our DFT code, from r²SCAN+rVV10's states (144 atoms): 369 s on 32 vCPUs (Intel Xeon).", "basin hopping on the learned potentials PET-MAD-XS and PET-MAD-S (1.6), 2 runs (142 atoms): 1,649 to 2,018 s each on 16 vCPUs (AMD EPYC, Intel Xeon).", "r²SCAN+rVV10 relaxations of a coverage's candidates in our DFT code, with other functionals' single points (142 atoms): 1,066 s on 16 vCPUs (AMD EPYC).", "relaxations with a learned potential, and not DFT, 2 runs (142 atoms): 1 s each on one shared H100.", "a look for atoms to remove, on the learned potential PET-MAD-S (1.6): 1 s on 16 vCPUs (AMD EPYC 9755).", "HSE06 single points in our DFT code, from r²SCAN+rVV10's states (142 atoms): 34 s on one H100.", "the RPA on PBEsol's orbitals, in our DFT code, 2 runs (142 to 144 atoms): 41 to 43 s each on one H100.", "the RPA on PBEsol's orbitals, in our DFT code, 2 runs (2 to 4 atoms): 11 to 13 s each on one H200."]}